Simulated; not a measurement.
{"material": "A free film of monoclinic (P2₁/c) Hf0.5Zr0.5O2 with (100) faces, 6 layers of cations thick, at its crystal's own lattice, with 2 × (O added as a peroxide) on each face of the cell", "series": ["A free film of monoclinic (P2₁/c) Hf0.5Zr0.5O2 with (100) faces, 6 layers of cations thick, at its crystal's own lattice, with both faces ended alike. What changes is the ending.", "A free film of Hf0.5Zr0.5O2 with faces that come from the fluorite cube's {100}, 6 layers of cations thick, at its crystal's own lattice, with 2 × (O added as a peroxide) on each face of the cell. What changes is the phase and its face.", "A free film of a compound in the phase monoclinic (P2₁/c) with (100) faces, 6 layers of cations thick, at its crystal's own lattice, with 2 × (O added as a peroxide) on each face of the cell. What changes is the compound.", "A free film of monoclinic (P2₁/c) Hf0.5Zr0.5O2 with (100) faces, 6 layers of cations thick, at its crystal's own lattice, with n × (O added as a peroxide) on each face of the cell. What changes is the number n."], "method": "Plane-wave PAW DFT in VASP 6.6.1, with static nuclei and a 600 eV cutoff, on a neutral periodic film of Hf6Zr6O28 with 14 Å of vacuum and a dipole correction. It was cut from the crystal's r²SCAN+rVV10 structure (indexed on a cell of 5.107, 5.209 and 5.268 Å at 90.0°, 99.2° and 90.0°), with a face of 5.209 × 5.268 Å at 90.0°. Hf and Zr fill alternate planes, which cross the film. Energies are on a 2×2 k-mesh that is shifted off Γ. Levels are on a 2×2 one with Γ, which can miss a band's edge, and so are HSE06's energies, as differences from r²SCAN+rVV10's. One-shot HSE06 is HSE06's energy and levels on r²SCAN+rVV10's orbitals, without self-consistency. There is no vibrational energy, substrate or electrode. The learned potential PET-MAD, with an electrostatic term of ours, relaxed 399 arrangements of a face on 1 cut of the crystal, with the inside held, and then 29 whole films. It also relaxed 3 starts made from the forms that like films take at another thickness or strain, in a smaller cell or in a like compound, or from its own with Hf and Zr exchanged. With steps from PET-MAD, r²SCAN+rVV10 relaxed 1 structure. No larger cell was searched, and no other phase unless this film or a like one fell into it. Every atom was free, with no symmetry. The other functionals' values are single points on that structure and on its crystal's. By our own marks, a film keeps its phase if at most a twentieth of its middle layers' bonds break, as few are new, and as vectors they lie within 0.42 Å of the crystal's on average. A bond that moves by over 1.2 Å counts as broken.", "known_errors": ["We have no measured energy for this sort of ending.", "The crystals' ionisation energies in HSE06, one-shot or self-consistent, against 9 from photoemission on oxides and GaN: 7% off on average (our mark is 10%), and 3 are too large in size; the changes between them are 71% off (mark 50%), and 24 of 27 go the right way. This missed our marks.", "A search with twice the effort, from another seed, found a lower form, by over 0.02 J/m², in 3 of 34 films with an ending or moved ions that keep their phase. The largest gain was 0.09 J/m², or 8% of their mean surface energy.", "The records give the forms so found, but a film with no such start may have missed as much.", "In PBEsol, Quantum ESPRESSO's energies for each area differ from VASP's by 1.1% on average, in 82 of our bare films.", "On average over the 306 of our bare Hf0.5Zr0.5O2 films that had both, one-shot HSE06 differs from self-consistent HSE06 by 0.2% in the energy for each area, +0.05 eV (+0.6%) in the ionisation energy and +0.13 eV (+2.4%) in the gap."], "thickness_at_the_crystal's_density_nm": 1.51, "r²SCAN+rVV10_phase": "Of the 40 bonds that its middle has as cut, it has broken 0, and it has made 0 new. As vectors they lie 0.04 Å from the crystal's. The coordination there is 6.7. So it keeps its phase.", "energies": {"about": "The film's energy over that of its crystal and the gases, for the area of its two faces, so it's their mean. The cell takes up 2 O2, as free molecules at 0 K.", "surface_energy_J_per_m2": {"r²SCAN+rVV10": 2.294, "r²SCAN": 2.173, "PBEsol": 1.884, "LDA": 1.794, "one-shot HSE06": 2.191, "HSE06": 2.178, "spread_as_percent_of_the_main_value": 22}, "the_compound's_usual_phase": "monoclinic (P2₁/c)", "the_film's_energy_over_that_phase's_crystal_and_the_gases_meV_per_cation": {"r²SCAN+rVV10": 654.9, "r²SCAN": 620.5, "PBEsol": 537.9, "LDA": 512.1, "one-shot HSE06": 625.4, "HSE06": 621.7}, "coverage": "7.29 × (O added as a peroxide) per nm²", "energy_of_the_change_from_the_bare_film_eV": {"for": "each (O added as a peroxide)", "r²SCAN+rVV10": 0.197, "r²SCAN": 0.289, "PBEsol": 0.161, "LDA": -0.106, "one-shot HSE06": 0.405, "HSE06": 0.397, "methods_agree_on_the_sign": "no"}}, "r²SCAN+rVV10_stress": {"about": "The film's stress beyond its crystal's, as the mean of its two faces. It's positive where a face would shrink, and x is along the cell's first axis.", "surface_stress_N_per_m": {"xx": 0.63, "yy": 1.36, "xy": 0.0}}, "levels_eV": {"the_top's_vacuum_over_the_bottom's": {"r²SCAN+rVV10": -0.01, "r²SCAN": -0.01, "PBEsol": -0.01, "LDA": -0.01, "HSE06": -0.01}, "about_the_edges": "Against the vacuum beside each face. The film's own edges are its last filled and first empty levels, wherever in the film they lie. The crystal's edges are those of the bulk, placed by the mean potential at the middle layers' cations, so they leave out surface states and confinement.", "the_film's_own_edges": {"r²SCAN+rVV10": {"top": {"ionisation_energy": 7.94, "electron_affinity": 4.79}, "bottom": {"ionisation_energy": 7.96, "electron_affinity": 4.81}, "gap": 3.15}, "one-shot HSE06": {"top": {"ionisation_energy": 8.72, "electron_affinity": 4.32}, "bottom": {"ionisation_energy": 8.73, "electron_affinity": 4.33}, "gap": 4.4}, "HSE06": {"top": {"ionisation_energy": 8.75, "electron_affinity": 4.55}, "bottom": {"ionisation_energy": 8.77, "electron_affinity": 4.57}, "gap": 4.2}}, "the_crystal's_edges": {"r²SCAN+rVV10": {"top": {"ionisation_energy": 9.2, "electron_affinity": 4.94}, "bottom": {"ionisation_energy": 9.21, "electron_affinity": 4.95}, "gap": 4.27}, "one-shot HSE06": {"top": {"ionisation_energy": 9.94, "electron_affinity": 4.49}, "bottom": {"ionisation_energy": 9.95, "electron_affinity": 4.5}, "gap": 5.45}, "HSE06": {"top": {"ionisation_energy": 10.08, "electron_affinity": 4.73}, "bottom": {"ionisation_energy": 10.1, "electron_affinity": 4.74}, "gap": 5.35}}, "change_in_the_crystal's_ionisation_energy_from_the_bare_film_as_the_faces'_mean": {"r²SCAN+rVV10": 1.38, "one-shot HSE06": 1.38, "HSE06": 1.52, "methods_agree_on_the_sign": "yes"}, "a_triplet's_energy_over_this_state_in_r²SCAN+rVV10": "about 3.2. "}, "r²SCAN+rVV10_structure": {"about": "Coordinations are Hoppe's effective ones, with their weighted bond lengths. An anion's charge is Bader's, with its hydrogens'. A face's anions are those down to 1.2 Å under its outer layer of cations.", "space_group_within_0.05_A": "P2_1", "its_cut_leaves_two_like_faces": true, "the_crystal": {"coordination": 6.7, "bond_A": 2.134, "bader_charge_e": 2.66, "anions": ["4 O on 3 cations at 2.09 Å, -1.31 e", "4 O on 4 cations at 2.20 Å, -1.36 e"]}, "layers_of_cations_from_the_top": {"coordination": [6.4, 6.6, 6.7, 6.7, 6.6, 6.4], "bond_A": [2.115, 2.135, 2.133, 2.133, 2.135, 2.115], "bader_charge_e": [2.59, 2.66, 2.66, 2.66, 2.66, 2.59]}, "spacings_between_them_A": [2.305, 2.793, 2.256, 2.793, 2.306], "their_changes_from_the_crystal's_percent": [2.4, 0.1, 0.2, 0.1, 2.5], "each_face's_anions_and_any_foreign_ones_inside": {"top": ["3 O on 4 cations at 2.19 Å, -1.35 e", "2 O of a peroxide on 1 cation at 1.97 Å, -0.59 e", "2 O of a peroxide on 2 cations at 2.15 Å, -0.65 e"], "bottom": ["3 O on 4 cations at 2.19 Å, -1.35 e", "2 O of a peroxide on 1 cation at 1.97 Å, -0.59 e", "2 O of a peroxide on 2 cations at 2.15 Å, -0.65 e"]}, "cell_A": [[5.209, 0.0, 0.0], [0.0, 5.268, 0.0], [0.0, 0.0, 29.5]], "fractional_positions": {"O": "0.3848 0.0796 0.7625; 0.1792 0.9084 0.7596; 0.6561 0.5839 0.7469; 0.8631 0.3868 0.7468; 0.2578 0.4958 0.6812; 0.2771 0.0040 0.6759; 0.7666 0.9880 0.6729; 0.7651 0.4861 0.6583; 0.3376 0.4009 0.5980; 0.1542 0.8927 0.5980; 0.8347 0.2403 0.5740; 0.6544 0.7481 0.5721; 0.2603 0.1623 0.5090; 0.2441 0.6556 0.5087; 0.7440 0.1406 0.4913; 0.7604 0.6338 0.4910; 0.1546 0.0482 0.4279; 0.3342 0.5561 0.4259; 0.6547 0.9030 0.4021; 0.8374 0.3949 0.4020; 0.2652 0.3099 0.3416; 0.2667 0.8081 0.3271; 0.7771 0.7919 0.3241; 0.7580 0.3002 0.3188; 0.3635 0.4097 0.2532; 0.1566 0.2126 0.2530; 0.6799 0.8882 0.2404; 0.8854 0.7169 0.2375", "Zr": "0.9881 0.7291 0.7131; 0.4726 0.7368 0.6331; 0.9629 0.9040 0.5381; 0.4629 0.8922 0.4619; 0.9726 0.0591 0.3669; 0.4882 0.0671 0.2868", "Hf": "0.5383 0.2553 0.7090; 0.0448 0.2321 0.6327; 0.5417 0.4049 0.5384; 0.0417 0.3912 0.4616; 0.5448 0.5639 0.3673; 0.0385 0.5407 0.2910"}}, "run_times": ["a crystal's r²SCAN+rVV10 relaxation in VASP, with steps from PET-MAD (12 atoms): 255 s on 16 vCPUs (AMD EPYC).", "a search of the faces with the learned potential PET-MAD, 5 runs (36 to 40 atoms): 131 to 172 s each on 16 vCPUs (AMD EPYC, Intel Xeon).", "a film's r²SCAN+rVV10 relaxation in VASP, with steps from PET-MAD, 4 runs (36 to 40 atoms): 414 to 1,012 s each on 16 vCPUs (AMD EPYC, Intel Xeon).", "relaxations with the learned potential PET-MAD, 4 runs (36 to 40 atoms): 20 to 48 s each on 8 vCPUs (AMD EPYC, Intel Xeon).", "a film's single points in VASP, in r²SCAN+rVV10, r²SCAN, PBEsol and the LDA, with Bader's charges by critic2, 2 runs (36 to 40 atoms): 462 to 565 s each on 16 vCPUs (Intel Xeon).", "a film's r²SCAN+rVV10 single point in VASP, as a triplet (40 atoms): 2,074 s on 16 vCPUs (AMD EPYC).", "a film's one-shot HSE06 single point in VASP, after one in r²SCAN+rVV10, 2 runs (36 to 40 atoms): 462 to 495 s each on 16 vCPUs (AMD EPYC, Intel Xeon).", "a film's HSE06 single point in VASP, after one in r²SCAN+rVV10, 2 runs (36 to 40 atoms): 2,384 to 2,430 s each on 32 vCPUs (AMD EPYC).", "a crystal's single points in VASP, in r²SCAN+rVV10, r²SCAN, PBEsol and the LDA, with Bader's charges by critic2 (12 atoms): 189 s on 8 vCPUs (AMD EPYC).", "a crystal's one-shot HSE06 single point in VASP, after one in r²SCAN+rVV10, 2 runs (12 atoms): 116 to 210 s each on 8 vCPUs (AMD EPYC).", "a crystal's HSE06 single point in VASP, after one in r²SCAN+rVV10 (12 atoms): 523 s on 16 vCPUs (Intel Xeon).", "a crystal's single points in VASP, in r²SCAN+rVV10, r²SCAN, PBEsol and the LDA, with Bader's charges by critic2 (12 atoms): 322 s on 16 vCPUs (AMD EPYC).", "a crystal's HSE06 single point in VASP, after one in r²SCAN+rVV10 (12 atoms): 929 s on 32 vCPUs (AMD EPYC).", "a molecule's r²SCAN+rVV10 relaxation in VASP, with steps from PET-MAD, and its single points in the other functionals (2 atoms): 832 s on 16 vCPUs (AMD EPYC)."]}